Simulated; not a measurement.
{"formula": "La2AgBi", "space_group": "P4/mmm", "property": "magnetic moments under pressure", "method": {"name": "r²SCAN+rVV10, from cells of slightly less and more volume with the shape and atoms relaxed, at 0 K", "program": "dft", "known_error": "In our tests of r²SCAN on three strongly magnetic metals, the net moment's fall with pressure was within 12% of the measured one in two of them, but three times too small in YFe₂, and in 29 crystals whose d ln m/d ln V was 1 or more, another meta-GGA found no magnetic order in half, and typically differed by a factor of two in the rest."}, "notes": ["The values leave out spin–orbit coupling."], "caution": "The crystal's structure or ground state is in some doubt; see the notes after the results.", "values": {"log_moment_slope_with_log_volume": 0.69, "hydrostatic_bulk_modulus_GPa": 56.4}, "structure": {"cell": {"a": 5.333, "c": 4.19}, "sites": [["La", "2e", 0, 0.5, 0.5], ["Ag", "1a", 0, 0, 0], ["Bi", "1c", 0.5, 0.5, 0]], "relaxed_in": "r²SCAN+rVV10", "starting_structure": "a calculated one from the Alexandria database"}, "ground_state": {"method": "r²SCAN+rVV10", "program": "dft", "energy_above_hull_meV_per_atom": 112, "magnetic_order": "ferromagnetic", "kind_of_order_is_decided_in_this_method": false}, "notes_on_the_results": {"notes": ["With 2% less and more volume (steps of 0.02 in ln V), and the shape and atoms relaxed, in the same magnetic order, the pressure changes by +1.18 and −1.08 GPa, which is a bulk modulus of 56.4 GPa. Each 1% of volume changes a by 0.36% and c by 0.27%.", "The integral of the spin density's size, which is 0.26 μB per atom, changes by −1.42% when squeezed and by +1.36% when stretched, so d ln m/d ln V is 0.69. The net moment changes by −0.012 and +0.011 μB per formula unit.", "The remaining notes are on the crystal's structure and ground state.", "The magnetic order is undecided, since the lowest states are too close to rank with confidence. DFT often gives a metal weak moments that the real one lacks, so this one's may not be real."]}, "run_times": {"this_property": ["r²SCAN+rVV10 relaxation in a fixed cell, 5 runs (4 atoms, 1,764 k-points, spin-polarised, 1 step): 10 to 36 s each on 16 vCPUs, summing to 1.8 min."]}}